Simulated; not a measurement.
{"subject": "Segregation of As in place of Si to the (114)[1-10] symmetric tilt boundary of MoSi2 (C11b)", "series": ["Guests in place of Si at the (114)[1-10] symmetric tilt boundary of MoSi2 (C11b), in which the guest changes", "As in place of Si at the grain boundaries of MoSi2 (C11b), in which the boundary changes"], "method": "Plane-wave PAW r²SCAN, at a cutoff of 450 eV, with no spin–orbit coupling, zero-point energy or entropy. The periodic cell has 144 sites and one guest for every 0.81 nm² of the boundary, 9.1 Å from its images. Its size is fixed, and its second boundary, whose atoms are held, is 12.0 Å away. The learned potential PET-MAD proposed forms at the boundary from 63 starts. r²SCAN relaxed 7 of those forms, mostly the likeliest to be lowest. The perfect crystal, in a cell of 81 sites, was searched likewise. Throughout, the perfect crystal included, the guest replaces one Si atom. It may prefer another sort of site, which isn't compared here. A guest beside a vacancy wasn't tried, and a large one may lie lower there. Relaxations ran to 0.015 eV/Å, looser than the program's default, on 4 k-points with a Gaussian smearing of 0.25 eV. Each energy is a single point on 29 k-points, at a smearing of 0.15 eV, with a search for lower electronic states, extrapolated to no smearing. In those the program solves a few k-points and interpolates to the rest, which isn't its default, and the search's trials take a coarser mesh. The other cells' meshes are about as dense. The other methods are such single points on r²SCAN's lowest structures, scaled to their own volume of MoSi2: PBEsol (300 eV, lengths × 0.9978) and RPBE (300 eV, lengths × 1.0101). Neighbours are an element's atoms up to 1.25 times as far as its nearest. A segregation energy is a form's energy less that of the guest's lowest form in the perfect crystal, so a negative one means that the boundary binds it. The perfect crystal's lowest form was also relaxed in r²SCAN in a cell of 432 sites. That changes its lowest energy by -0.05 eV in r²SCAN, -0.05 eV in PBEsol and -0.05 eV in RPBE, and the segregation energies count from there. Whether the guest would dissolve or precipitate isn't tested.", "known_errors": "In our tests on 6 cases in conducting compounds, twice the area moved the lowest segregation energy by 0.03 eV on average (3% of the mean size, and at most 0.05 eV), and the change in the work of separation by 0.02 eV on average (2% of the mean size, and at most 0.03 eV). Harder searches on other potentials found a form over 0.05 eV lower, in the bulk or at the boundary, in 1 of 20 random cases, and on the faces in 1 of 20. The wider cells were of NiAl, RuAl and TiN, the searches were in those, ZrN and TaN, and neither had a silicide or an antisite. In MoSi2 and WSi2 a defect's energy can converge slowly with the cell's size. So a weak binding's sign may differ at a lower coverage. ", "lab_check": "Too few measurements could be compared to pass or fail our segregation energies in conducting compounds. Against the only one, a loosely measured free energy in NiAl, r²SCAN bound the guest too strongly, by 438% of the measured size.", "clean_boundary": {"method": "r²SCAN", "crystal": "C11b", "disorientation_deg": 81.73, "energy_J_m2": 1.927, "excess_volume_A": 0.18, "work_of_separation_J_m2": 3.55, "roomiest_hole_radius_A": 2.0, "roomiest_hole_radius_in_the_bulk_A": 1.73, "repeat_in_coincidence_cells": 1, "found_by": "A search of 1,201 trials on interatomic potentials, ranked by the learned PET-MAD, varied the grains' slide, the boundary's number of atoms and its repeat, at the crystal's composition. r²SCAN relaxed the lowest candidates, and this is the lowest of those that ended soundly, or the simplest that ties with it."}, "in_the_perfect_crystal": [{"form": "in place of Si", "r²SCAN": {"site_without_the_guest": {"neighbours": "9 Si at a mean 2.88 Å and 5 Mo at a mean 2.60 Å", "Voronoi_volume_A3": 13.4}, "guest_to_neighbours_A": {"Mo": [2.6, 2.6, 2.6, 2.6, 2.63], "Si": [2.64, 2.69, 2.69, 2.69, 2.69, 3.22, 3.22, 3.22, 3.22]}, "guest_Voronoi_volume_A3": 13.8, "largest_move_of_the_host_A": 0.06, "guest_Bader_charge_e": -0.54}}], "at_the_boundary": [{"form": "in place of Si, 2.0 Å from the plane", "such_places_per_nm2": 3.69, "r²SCAN": {"site_without_the_guest": {"neighbours": "5 Mo at a mean 2.62 Å and 8 Si at a mean 2.91 Å", "Voronoi_volume_A3": 14.4}, "guest_to_neighbours_A": {"Mo": [2.51, 2.56, 2.58, 2.71, 2.75], "Si": [2.74, 2.76, 2.76, 2.76, 2.96, 3.22, 3.23, 3.27, 3.33]}, "guest_Voronoi_volume_A3": 14.9, "largest_move_of_the_host_A": 0.07, "guest_Bader_charge_e": -0.55, "segregation_energy_eV": -0.52}}, {"form": "in place of Si, 1.0 Å from the plane (the roomiest site)", "such_places_per_nm2": 3.69, "r²SCAN": {"site_without_the_guest": {"neighbours": "3 Si at a mean 2.56 Å and 5 Mo at a mean 2.65 Å", "Voronoi_volume_A3": 14.9}, "guest_to_neighbours_A": {"Si": [2.37, 2.68, 2.86], "Mo": [2.56, 2.57, 2.68, 2.76, 2.76]}, "guest_Voronoi_volume_A3": 15.6, "largest_move_of_the_host_A": 0.17, "guest_Bader_charge_e": -0.68, "segregation_energy_eV": -0.37}}, {"form": "in place of Si, 3.5 Å from the plane", "such_places_per_nm2": 3.69, "r²SCAN": {"site_without_the_guest": {"neighbours": "5 Si at a mean 2.60 Å and 5 Mo at a mean 2.61 Å", "Voronoi_volume_A3": 13.3}, "guest_to_neighbours_A": {"Mo": [2.58, 2.59, 2.61, 2.63, 2.64], "Si": [2.6, 2.63, 2.68, 2.68, 2.71, 3.2, 3.21, 3.22, 3.22]}, "guest_Voronoi_volume_A3": 13.7, "largest_move_of_the_host_A": 0.08, "guest_Bader_charge_e": -0.55, "segregation_energy_eV": -0.11}}, {"form": "in place of Si, 1.6 Å from the plane", "such_places_per_nm2": 3.69, "r²SCAN": {"site_without_the_guest": {"neighbours": "6 Si at a mean 2.61 Å and 4 Mo at a mean 2.60 Å", "Voronoi_volume_A3": 13.4}, "guest_to_neighbours_A": {"Si": [2.45, 2.61, 2.66, 2.69, 2.77, 2.88], "Mo": [2.53, 2.54, 2.6, 2.79]}, "guest_Voronoi_volume_A3": 14.0, "largest_move_of_the_host_A": 0.1, "guest_Bader_charge_e": -0.62, "segregation_energy_eV": -0.1}}, {"form": "in place of Si, 0.7 Å from the plane", "such_places_per_nm2": 3.69, "r²SCAN": {"site_without_the_guest": {"neighbours": "6 Si at a mean 2.61 Å and 4 Mo at a mean 2.59 Å", "Voronoi_volume_A3": 13.4}, "guest_to_neighbours_A": {"Si": [2.44, 2.53, 2.6, 2.61, 2.88, 2.99], "Mo": [2.49, 2.6, 2.63, 2.68]}, "guest_Voronoi_volume_A3": 14.1, "largest_move_of_the_host_A": 0.15, "guest_Bader_charge_e": -0.66, "segregation_energy_eV": -0.07}}, {"form": "in place of Si, 3.0 Å from the plane", "such_places_per_nm2": 3.69, "r²SCAN": {"site_without_the_guest": {"neighbours": "5 Mo at a mean 2.62 Å and 9 Si at a mean 2.86 Å", "Voronoi_volume_A3": 13.4}, "guest_to_neighbours_A": {"Mo": [2.56, 2.59, 2.6, 2.66, 2.66], "Si": [2.7, 2.7, 2.71, 2.71, 2.72, 3.13, 3.16, 3.2, 3.22]}, "guest_Voronoi_volume_A3": 14.0, "largest_move_of_the_host_A": 0.2, "guest_Bader_charge_e": -0.55, "segregation_energy_eV": -0.05}}, {"form": "in place of Si, 1.7 Å from the plane (the tightest site)", "such_places_per_nm2": 3.69, "r²SCAN": {"site_without_the_guest": {"neighbours": "5 Si at a mean 2.57 Å and 5 Mo at a mean 2.61 Å", "Voronoi_volume_A3": 13.1}, "guest_to_neighbours_A": {"Si": [2.4, 2.51, 2.6, 2.75, 2.88], "Mo": [2.56, 2.58, 2.62, 2.63, 2.69]}, "guest_Voronoi_volume_A3": 13.7, "largest_move_of_the_host_A": 0.11, "guest_Bader_charge_e": -0.68, "segregation_energy_eV": 0.15}}], "lowest_form": {"segregation_energy_eV": {"r²SCAN": -0.52, "PBEsol": -0.47, "RPBE": -0.47}, "agreement": "The methods agree on the sign. In r²SCAN, PBEsol and RPBE the boundary binds the guest. They span 0.05 eV, or 10% of the largest."}, "cohesion": {"method": "The cell is parted at the weakest cut that was found for the clean boundary (others may be as weak) by 13 Å of vacuum, with a dipole correction, and relaxed. The change in the work of separation is the guest's energy on the faces less that in its lowest form at the boundary (Rice and Wang's measure), so a positive one strengthens it and a negative one embrittles it. This is ideal brittle parting, with no plasticity, and it matters only as far as the guest gathers there. r²SCAN relaxed 4 of the potential's forms on the faces.", "lab_check": "Too few measurements could be compared to pass or fail our changes to cohesion in conducting compounds. r²SCAN had the right sign for 0 of 2 guests that mechanical tests find to strengthen NiAl's boundaries, or for 2 of 2 with the guest left where the cut finds it. No other compound was checked.", "doubts": ["Some of these results are doubtful; see the notes after them."], "with_the_guest_in_its_lowest_form_on_or_just_under_either_face": {"form": "0.8 Å beyond the outermost plane of a face that ends in Mo and Si, with one Si site left empty 2.3 Å away", "r²SCAN": {"site_without_the_guest": {"neighbours": "4 Si at a mean 2.62 Å and 2 Mo at a mean 2.52 Å"}, "guest_off_that_site_A": 2.32, "guest_to_neighbours_A": {"Si": [2.35, 2.58], "Mo": [2.72, 2.86]}, "largest_move_of_the_host_A": 0.26, "guest_Bader_charge_e": -0.75, "change_in_work_function_eV": 0.32, "segregation_energy_eV": -1.87}, "change_in_work_of_separation_eV_per_guest": {"r²SCAN": -1.35, "PBEsol": -1.09, "RPBE": -1.29}, "at_this_coverage": {"r²SCAN": {"J_m2": -0.27, "percent_of_the_clean_work": -7.5}}, "agreement": "The methods agree on the sign. In r²SCAN, PBEsol and RPBE it lowers the work of separation of the boundary. They span 0.26 eV, or 19% of the largest."}, "with_the_guest_left_where_that_cut_finds_it": {"form": "in place of Si, 0.9 Å beneath the outermost plane of a face that ends in Mo and Si, though open to the vacuum", "r²SCAN": {"site_without_the_guest": {"neighbours": "4 Mo at a mean 2.59 Å and 8 Si at a mean 2.90 Å"}, "guest_to_neighbours_A": {"Mo": [2.51, 2.51, 2.77, 2.82], "Si": [2.59, 2.77, 2.77, 2.95, 3.19, 3.2]}, "largest_move_of_the_host_A": 0.72, "guest_Bader_charge_e": -0.56, "change_in_work_function_eV": 0.03, "segregation_energy_eV": -1.03}, "change_in_work_of_separation_eV_per_guest": {"r²SCAN": -0.5, "PBEsol": -0.4, "RPBE": -0.44}, "at_this_coverage": {"r²SCAN": {"J_m2": -0.1, "percent_of_the_clean_work": -2.8}}, "agreement": "The methods agree on the sign. In r²SCAN, PBEsol and RPBE it lowers the work of this parting, which isn't the easiest. They span 0.10 eV, or 20% of the largest."}, "notes_on_the_results": {"doubts": ["In r²SCAN, on the faces, the cell without the guest is magnetic, which may be an artefact.", "So its faces are metastable, and the value of a guest that disturbs them is unsure by up to about 0.4 eV."]}}, "structure": {"about": "The lowest form at the boundary, relaxed in r²SCAN, in Å, from the guest outwards. The boundary is normal to z.", "cell": [[6.792, -5.982, 0.0], [6.792, 5.982, 0.0], [0.0, 0.0, 24.034]], "atoms": "As 0.00 0.00 0.00; Mo -2.26 -0.73 0.83; Mo 2.32 -0.73 0.82; Mo -0.02 -2.49 -0.68; Mo -0.30 1.11 2.46; Si 0.03 2.73 0.29; Mo -0.01 1.78 -2.10; Si -0.01 -0.78 -2.65; Si 2.32 0.93 -1.17; Si -2.32 0.94 -1.17; Si 2.07 1.72 1.23; Si 2.27 -1.61 -1.62; Si -2.28 -1.61 -1.62; Si -2.50 1.72 1.23; Si -0.62 -1.39 2.97; Si 1.27 -2.47 2.21; Si -2.24 -3.30 0.27; Si 2.28 -3.30 0.27; Mo 2.25 3.49 -0.67; Mo -2.28 3.49 -0.67; Mo 2.26 0.08 -3.60; Mo -2.27 0.08 -3.60; Si -1.02 3.51 2.21; Si -0.21 -4.26 1.22; Mo 1.78 -0.63 4.02; Si 1.84 1.87 3.61; Si -4.54 0.03 -0.05; Si -0.01 -3.33 -3.08; Si 4.54 0.03 -0.05; Si 2.25 2.65 -3.07; Si -2.26 2.65 -3.07; Si -0.01 4.37 -1.61; Si -0.01 0.93 -4.56; Si -3.27 -2.48 2.21; Si -2.67 1.86 3.61; Mo -2.75 -0.64 4.02; Si -0.45 0.20 4.96; Mo 4.27 1.09 2.43; Si 3.90 -1.37 2.94; Si 0.00 -5.06 -1.16; Si 4.52 -0.76 -2.61; Si -4.54 -0.76 -2.61; Si 2.26 -2.48 -4.10; Mo 4.53 1.78 -2.11; Si -2.27 -2.48 -4.10; Si -0.41 2.78 4.51; Mo -4.54 1.78 -2.11; Mo 0.03 5.26 0.83; Mo -0.01 -1.63 -5.09; Si -0.01 3.49 -4.10; Si -0.41 -4.11 3.60; Mo -4.81 1.10 2.44; Si 1.86 -3.20 4.51; Mo -0.44 -2.36 5.46; Si -5.14 -1.38 2.94; Si -2.67 -3.21 4.51; Si 2.25 1.79 -5.59; Si -2.28 1.79 -5.58; Si 1.82 1.05 6.00; Si 4.08 0.19 4.96; Si 2.25 -0.76 -6.02; Si -2.27 -0.76 -6.02; Si 4.52 0.93 -4.57; Si -4.54 0.93 -4.57; Si -2.71 1.05 6.00; Mo -0.48 5.34 4.01; Mo 1.83 3.62 5.46; Si 1.83 -1.50 6.44; Mo 0.00 -5.90 -3.60; Si -0.02 -4.19 -5.59; Mo 4.52 -1.63 -5.08; Mo -4.53 -1.63 -5.08; Si -4.98 0.19 4.96; Si 0.00 0.09 -7.07; Mo -0.02 2.65 -6.56; Si -2.70 -1.51 6.44; Mo -0.44 1.92 6.95; Mo 4.09 -2.36 5.46; Si -0.44 -0.64 7.46; Mo 2.25 -3.34 -6.56; Mo -2.28 -3.34 -6.56; Si -0.44 -4.94 6.00; Si -0.44 4.48 6.44; Si -0.05 -2.50 -7.52; Si -0.01 5.22 -6.02; Mo 1.82 -4.07 6.94; Mo 4.08 1.92 6.94; Mo -2.24 0.92 -8.01; Mo 2.29 0.92 -8.01; Si 4.53 0.09 -7.07; Si -4.53 0.09 -7.07; Si 4.09 -0.64 7.46; Si -0.44 -3.22 7.93; Si 2.21 3.49 -7.52; Si 1.82 2.77 7.93; Si -2.31 3.49 -7.52; Mo 1.82 0.20 8.42; Si -2.70 2.77 7.93; Mo -2.71 0.20 8.42; Si 2.22 -1.59 -8.42; Si -2.30 -1.59 -8.42; Si -4.97 -0.64 7.46; Si 0.16 1.66 -9.09; Si 1.82 -2.37 8.95; Mo 0.03 -5.06 -8.01; Si -0.44 1.04 9.42; Si -0.04 4.39 -8.42; Mo -0.17 -0.81 -9.58; Si -2.70 -2.37 8.95; Si -0.44 3.61 8.95; Mo -0.44 -1.50 9.91; Si -4.36 1.66 -9.09; Si 4.09 1.04 9.42; Si -1.69 2.78 -9.83; Si 0.58 -3.21 -9.83; Si 4.69 1.66 -9.09; Mo 6.35 0.20 8.42; Mo 4.36 -0.81 -9.58; Si 2.84 2.78 -9.83; Mo -4.70 -0.81 -9.58; Si -4.97 1.04 9.42; Si 1.83 1.89 10.42; Mo 4.09 -1.50 9.91; Si -2.70 1.89 10.42; Si 1.82 -0.64 10.86; Si 2.04 -1.42 -10.80; Si -2.49 -1.42 -10.80; Mo -4.96 -1.50 9.91; Si -0.44 -4.09 10.42; Si -2.71 -0.64 10.86; Mo 1.80 1.01 -11.18; Mo -2.73 1.01 -11.18; Mo -0.43 2.77 11.36; Si -0.23 4.56 -10.80; Mo 1.84 -3.21 11.36; Si -0.44 0.26 11.97; Si -0.47 -2.40 -11.76; Mo -2.69 -3.21 11.36; Si -0.44 5.34 10.86; Mo -0.46 -4.98 -11.18; Si 1.80 3.59 -11.76; Si 4.09 0.26 11.97; Si 4.06 -2.40 -11.76; Si -4.97 0.26 11.97"}, "run_times": ["relaxations with the learned potential PET-MAD, which propose the guest's sites, 3 runs (81 to 144 atoms): 72 to 269 s each on 16 vCPUs (AMD EPYC).", "r²SCAN relaxation, 17 runs (81 to 144 atoms): 65 to 4,098 s each on 8 vCPUs (AMD EPYC, Intel Xeon).", "r²SCAN single point, with a search for lower electronic states, in the DFT code, 4 runs (81 atoms): 231 to 473 s each on 8 vCPUs (AMD EPYC, Intel Xeon).", "PBEsol stresses of the perfect crystal, for its lattice, in the DFT code (3 atoms): 20 s on 16 vCPUs (AMD EPYC).", "PBEsol single point, with a search for lower electronic states, in the DFT code, 4 runs (81 atoms): 78 to 152 s each on 8 vCPUs (AMD EPYC).", "RPBE stresses of the perfect crystal, for its lattice, in the DFT code (3 atoms): 19 s on 16 vCPUs (AMD EPYC).", "RPBE single point, with a search for lower electronic states, in the DFT code, 4 runs (81 atoms): 99 to 138 s each on 8 vCPUs (AMD EPYC).", "r²SCAN single point, with a search for lower electronic states, in the DFT code, 4 runs (144 to 432 atoms): 26 to 69 s each on one H100.", "r²SCAN single point, with a search for lower electronic states, in the DFT code, 7 runs (144 atoms): 309 to 483 s each on 16 vCPUs (AMD EPYC, Intel Xeon).", "PBEsol single point, with a search for lower electronic states, in the DFT code, 3 runs (144 atoms): 118 to 1,493 s each on 16 vCPUs (AMD EPYC, Intel Xeon).", "PBEsol single point, with a search for lower electronic states, in the DFT code, 2 runs (144 atoms): 15 to 22 s each on one H200.", "RPBE single point, with a search for lower electronic states, in the DFT code, 3 runs (144 atoms): 211 to 3,132 s each on 16 vCPUs (AMD EPYC, Intel Xeon).", "RPBE single point, with a search for lower electronic states, in the DFT code, 3 runs (144 to 432 atoms): 21 to 32 s each on one H100.", "r²SCAN relaxation, in which at least one calculation stopped for want of memory, 4 runs: 707 to 3,602 s each on 8 vCPUs (AMD EPYC, Intel Xeon).", "r²SCAN relaxation, 4 runs (144 atoms): 701 to 2,052 s each on 16 vCPUs (AMD EPYC, Intel Xeon, Intel Xeon 6975P-C).", "r²SCAN single point, with a search for lower electronic states, in the DFT code, in which at least one calculation stopped for want of memory, 2 runs: 231 to 303 s each on 16 vCPUs (AMD EPYC 9755, Intel Xeon).", "r²SCAN single point, with a search for lower electronic states, in the DFT code, 2 runs (144 atoms): 2,016 to 2,021 s each on 32 vCPUs (Intel Xeon).", "RPBE single point, with a search for lower electronic states, in the DFT code (144 atoms): 39 s on one H200.", "rev-vdW-DF2 stresses of the perfect crystal, for its lattice, in the DFT code (3 atoms): 36 s on 16 vCPUs (Intel Xeon).", "rev-vdW-DF2 single point, with a search for lower electronic states, in the DFT code, 2 runs (81 atoms): 112 to 127 s each on 8 vCPUs (AMD EPYC).", "r²SCAN relaxation (432 atoms): 19 s on one H100.", "PBEsol single point, with a search for lower electronic states, in the DFT code, 2 runs (432 atoms): 24 to 35 s each on one H100.", "rev-vdW-DF2 single point, with a search for lower electronic states, in the DFT code, 2 runs (432 atoms): 22 to 34 s each on one H100."]}